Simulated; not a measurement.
{"property": "adsorption energy", "adsorbate": "HfCp2Cl2", "adsorbate_name": "dichlorobis(cyclopentadienyl)hafnium", "adsorbate_formula": "C10H10Cl2Hf", "surface": "dried amorphous SiO₂, with strained, exposed Si and 1.4 free OH per nm²", "series": ["Adsorption of compounds of Hf on dried amorphous SiO₂, with strained, exposed Si and 1.4 free OH per nm², changing the ligands", "Adsorption of HfCp2Cl2 on amorphous SiO₂, changing how the surface is ended"], "definition": "The energy of the slab with one adsorbate, less those of the relaxed clean slab and the free adsorbate, so that a negative one means binding. It has no zero-point, thermal or spin–orbit term.", "method": "Plane-wave PAW DFT, with a dipole correction and Gaussian smearing of 0.01 eV, extrapolated to none. r²SCAN+rVV10 relaxed the slabs at a cutoff of 570 eV with the Γ point. rev-vdW-DF2, RPBE-D3, HSE06-D3 and ωB97M-V are self-consistent single points on those structures, at 510 eV (570 for ωB97M-V). D3 is the dftd3 library's, with zero damping for RPBE and Becke–Johnson damping for HSE06. The free adsorbate is in a box, at Γ, relaxed from a conformer that the learned potential OrbMol chose. The DFT code's cutoffs are the middle of a smooth edge, and its single points have its search for lower electronic states. The slab's runs have no spin, and that with the adsorbate was tested for a magnetic state.", "slab": "The slab was cut from a glass that the learned potential PET-MAD-S 1.6 quenched from the melt, and that r²SCAN+rVV10 relaxed to zero stress. Its lower part is held, and the cut bonds there are capped with H or OH. That potential chose which silanols to condense, and annealed the top, and r²SCAN+rVV10 then chose among several forms. Its cell has 58 O, 29 Si and 8 H, and one adsorbate on one side, which is 0.69 per nm².", "search": "The learned potential PET-MAD with D3 and another learned potential proposed poses from 240 starts and 48 further moves. DFT took a few steps in 14 trials, and went on to relax 4. The search was for the whole molecule, and didn't look for its reactions, whose products may lie much lower. A further search with PET-MAD, from 80 more starts, let the molecule's ligands slip on its metal, and DFT's trials include its best whole poses. Starts were put in contact, so a barrier may lie between the gas and a structure here.", "known_errors": "Against 14 measured energies of small molecules on hydroxylated silica, r²SCAN+rVV10 failed our check. It missed them by 0.51 eV on average (95% of their mean), mostly binding too strongly, and changes between like cases by 0.30 eV (326%). The other methods' errors in the energies were 83% in rev-vdW-DF2, 78% in RPBE-D3, 101% in HSE06-D3 and 93% in ωB97M-V. All but one of those cases set a powder against the best site of a small patch of glass, which has deep hollows and strained Si. They leave out additions across a Si–O bond, by a rule made after the first results. On quartz, the one crystal, r²SCAN+rVV10's error was 5%. None of those adsorbates had Cl or Hf. In 76 adsorptions of molecules on silicon and, less often, its oxide and nitride, mostly weak ones, the mean differences from our values corrected to CCSD(T) were 8% (0.05 eV) for r²SCAN+rVV10, 10% for rev-vdW-DF2, 12% for ωB97M-V, 15% for RPBE-D3 and 17% for HSE06-D3. In 70 random cases, two searches that were at least as thorough as this one differed by over 0.05 eV in five (by up to 1.2 eV, or about 50%), and in a sixth only one of them found a minimum with the molecule whole. So a lower structure is missed in a few per cent or more. In 25 cases, 1.3 to 2 times the area moved the energy by 0.02 eV on average (1%), and 0.19 at most. In 27 cases on nine crystalline faces, a slab half as thick again moved it by 0.01 eV on average (1%) and 0.08 at most, but on rutile TiO₂(110) the thickness moved it by up to 0.3 eV (12%). ", "notes": ["This is one patch of 1.5 nm² of one glass, whose sites differ from each other and from other patches'. It has strained small rings, and hollows about 5 Å deep. Its two silanols are a vicinal pair, with no hydrogen bond. One top Si is strongly flattened, and may be unusually reactive.", "The energies here count from a higher, metastable form."], "in_r²SCAN+rVV10": {"geometry": {"about": "A bond here is a distance within 0.4 Å of the sum of two covalent radii, or 0.3 Å with H.", "binding": "Its Hf is bonded to 1 O of the surface; 2 of its Cl are each bonded to 1 Si of the surface.", "bonds_to_the_surface": {"adsorbate Hf (which had bonds to 10 C and 2 Cl) to surface O (which had bonds to 2 Si)": {"ang": [2.14], "bond_index_ICOBI": [0.56]}, "adsorbate Cl (which had bonds to 1 Hf) to surface Si (which had bonds to 4 O)": {"ang": [2.21, 2.26], "bond_index_ICOBI": [0.58, 0.54]}}, "height_of_its_lowest_Cl_over_the_outermost_O_ang": 0.78, "its_most_changed_bonds_free_and_adsorbed_ang": {"Hf–Cl": [[2.395, 2.693], [2.396, 2.647]], "Hf–C": [[2.492, 2.542], [2.484, 2.516], [2.522, 2.498], [2.494, 2.471]], "C–C": [[1.421, 1.406], [1.418, 1.406], [1.407, 1.419], [1.408, 1.419]]}, "largest_move_in_the_slab_but_for_H_ang": {"O": 0.45}, "shortest_distance_to_its_periodic_images_ang": 6.0}, "parts_of_the_energy_eV": {"straining_the_slab": 2.57, "straining_the_adsorbate": 1.25, "between_its_periodic_images_without_the_slab": 0.0, "joining_the_two_in_those_shapes": -4.97}, "rVV10's_term_within_the_whole_eV": -0.57, "bader_charges_e": {"net_on_the_adsorbate's_atoms": 0.03, "at_its_closest_bonds_before_and_after": {"adsorbate Hf (which had bonds to 10 C and 2 Cl)": [2.25, 2.29], "surface O (which had bonds to 2 Si)": [-1.66, -1.57], "adsorbate Cl (which had bonds to 1 Hf)": [-0.67, -0.73], "surface Si (which had bonds to 4 O)": [3.31, 3.29]}}, "dipole_of_the_free_adsorbate_debye": 4.33, "shift_of_the_vacuum_level_on_adsorption_eV": -1.49, "other_relaxed_structures": [{"binding": "No atom of it is within bonding distance of the surface. It accepts 1 hydrogen bond.", "energy_from_the_same_zero_eV": -1.1}], "structure": {"about": "In Å, from the slab's nearest atom, with z along the outward normal.", "cell_ang": [[12.048, 0.0, 0.0], [-0.184, 12.041, 0.0], [0.0, 0.0, 31.0]], "adsorbate": ["Hf -0.02 -0.12 2.14", "C -1.96 -0.87 3.54", "C -2.05 -1.61 2.33", "C -0.94 -2.46 2.26", "C -0.15 -2.25 3.43", "C -0.82 -1.31 4.24", "H -2.67 -0.13 3.88", "H -2.82 -1.50 1.58", "H -0.70 -3.13 1.45", "H 0.77 -2.76 3.67", "H -0.50 -0.95 5.20", "C 0.62 2.25 2.61", "C 0.38 1.61 3.86", "C 1.42 0.65 4.05", "C 2.24 0.68 2.91", "C 1.74 1.66 2.01", "H 0.00 3.02 2.18", "H -0.41 1.84 4.55", "H 1.55 0.02 4.91", "H 3.11 0.06 2.74", "H 2.14 1.90 1.04", "Cl 1.81 -1.67 1.01", "Cl -2.11 1.41 1.43"], "nearest_atoms_of_the_slab": ["O 0.00 0.00 0.00", "Si 0.86 -1.40 -0.98", "Si -1.22 1.01 -0.61", "O 3.54 3.58 0.40", "O -3.48 -2.74 -0.55", "O -0.63 -2.19 -0.98", "O -2.39 -0.30 -0.71", "O -0.33 2.46 -0.39", "O 1.88 -2.64 -1.54", "Si -2.24 -1.82 -1.20", "H 4.45 3.73 0.66", "O -1.32 4.83 0.05", "Si -0.19 4.01 -0.78", "O 1.27 4.61 -0.32", "O 1.54 -0.20 -1.91", "Si 2.87 4.75 -0.52", "O -1.57 1.41 -2.18", "H -1.54 -6.46 -0.40"]}}, "orbital_levels_from_the_vacuum_eV": {"about": "A thin slab's edges differ from a thick crystal's, and may be those of either face. An empty level within 1.2 eV of the vacuum is left out.", "r²SCAN+rVV10": {"clean_slab_over_the_whole_zone": {"highest_filled": -8.0, "lowest_empty": -2.19}, "free_adsorbate": {"highest_filled": -6.08, "lowest_empty": -2.2}, "with_the_adsorbate_on_the_mesh": {"highest_filled": -5.91, "lowest_empty": -1.85, "shares_of_those_on_the_adsorbate": [0.87, 0.94]}}, "HSE06": {"clean_slab_over_the_whole_zone": {"highest_filled": -8.93, "lowest_empty": -2.01}, "free_adsorbate": {"highest_filled": -6.53, "lowest_empty": -1.86}, "with_the_adsorbate_on_the_mesh": {"highest_filled": -6.35, "lowest_empty": -1.49, "shares_of_those_on_the_adsorbate": [0.91, 0.93]}}}, "runs_below": "They are those on the slab with its adsorbate, and any that ran out of memory. The references' had like inputs, and are left out with their warnings. The first steps were stopped after six on purpose, which the DFT code can call a failure.", "run_times": ["relaxations with a learned potential, and not DFT (118 atoms): 42 s on one shared H100.", "search for poses with the learned potential PET-MAD-S 1.6.0 and D3, 2 runs (118 atoms): 1,721 to 1,822 s each on 16 vCPUs (AMD EPYC).", "r²SCAN+rVV10 first steps from several poses in the DFT code, 4 runs (118 atoms): 149 to 403 s each on 8 vCPUs (AMD EPYC).", "r²SCAN+rVV10 relaxation, 4 runs (118 atoms): 81 to 473 s each on 8 vCPUs (AMD EPYC, Intel Xeon).", "r²SCAN+rVV10 single point, 2 runs (118 atoms): 257 to 747 s each on 8 vCPUs (Intel Xeon).", "rev-vdW-DF2 and RPBE single points (118 atoms): 87 s on 8 vCPUs (Intel Xeon).", "HSE06 single point (118 atoms): 327 s on 8 vCPUs (AMD EPYC).", "run in the DFT code that needed more memory: 565 s on 8 vCPUs (AMD EPYC).", "ωB97M-V single point (118 atoms): 520 s on 16 vCPUs (AMD EPYC)."]}